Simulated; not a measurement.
{"formula": "ScTaAl2", "space_group": "P4/mmm", "property": "relaxed structure and formation energy", "method": {"name": "r²SCAN", "program": "dft", "known_error": "On alloys and other crystals with few anions or none in our tests, it missed measured formation enthalpies by 0.05 eV per atom and volumes by 1.5% on average. Its competing phases and elements may have used any of our builds. Put on one zero, their energies agreed within 0.13 meV per atom in nine of ten, but about one magnetic run in fifty ended in another state."}, "notes": ["A learned potential took the relaxation's first steps, and DFT finished it. No distortion of lower symmetry was looked for, except any that an order of spins or orbitals brings, so the crystal may be unstable against one.", "The values with spin–orbit coupling rest on a further run, with no atom moved and the spins started along c. All the others leave it out.", "The hull is built from a list of measured and predicted phases of these elements, in the same method. Most of those were relaxed by a learned potential and then loosely by DFT, which in a few left the potential's cell as it was.", "In our tests the cohesive energies of 22 transition metals missed by 0.4 eV per atom on average, and a compound carries its elements' errors in proportion.", "The states at the Fermi level are averaged over about 0.1 eV.", "The formation energy is relative to hcp Sc (ferromagnetic in r²SCAN, unlike the real metal; the moments lower that metal by about 40 meV per Sc atom), bcc Ta and fcc Al.", "Our list of phases has no other structure of this formula, so none was compared.", "r²SCAN can give a metal moments that are too large, or that the real one lacks, and can choose the wrong order."], "caution": "Some of these results are doubtful; see the notes after them.", "values": {"formation_energy_eV_per_atom": -0.359, "energy_above_hull_meV_per_atom": 73, "cohesive_energy_eV_per_atom": 5.15, "band_gap_eV": 0.0, "states_at_fermi_level_per_eV_per_atom": 0.37, "unenhanced_sommerfeld_coefficient_mJ_per_K2_per_mol_of_atoms": 0.88, "density_g_per_cm3": 6.55, "volume_Å3_per_atom": 17.74, "magnetic_order": "antiferromagnetic", "kind_of_order_is_decided_in_this_method": false, "net_moment_μB_per_formula_unit": 0.0, "formation_energy_with_spin_orbit_eV_per_atom": -0.361, "band_gap_with_spin_orbit_eV": 0.0, "states_at_fermi_level_with_spin_orbit_per_eV_per_atom": 0.37, "dimensions_of_bonding": 3, "is_polar": false, "nearest_neighbours_Å": {"Ta–Al": 2.88, "Sc–Sc": 2.89}, "neighbours": {"Sc": "4 Sc at 2.89 Å and 8 Al at 3.02 Å [cuboctahedron]", "Ta": "8 Al at 2.88 Å and 4 Ta at 2.89 Å [cuboctahedron]", "Al": "4 Ta at 2.88 Å, 4 Al at 2.89 Å and 4 Sc at 3.02 Å [cuboctahedron]"}, "lowest_mixture_of_other_formulas": [{"formula": "ScAl2", "space_group": "Fd-3m", "share_of_atoms": 0.375, "formation_energy_eV_per_atom": -0.53, "structure_is_from": "the Materials Project"}, {"formula": "Ta2Al", "space_group": "P4_2/mnm", "share_of_atoms": 0.375, "formation_energy_eV_per_atom": -0.302, "structure_is_from": "the Materials Project"}, {"formula": "ScAl", "space_group": "Pbam", "share_of_atoms": 0.25, "formation_energy_eV_per_atom": -0.479, "structure_is_from": "OQMD"}], "energy_above_that_mixture_meV_per_atom": 73}, "structure": {"cell": {"a": 2.889, "c": 8.499}, "sites": [["Sc", "1a", 0, 0, 0], ["Ta", "1b", 0, 0, 0.5], ["Al", "2h", 0.5, 0.5, 0.2618]], "relaxed_in": "r²SCAN", "before_relaxation": {"source": "a calculated one from the Alexandria database", "space_group": "P4/mmm", "cell": {"a": 2.91, "c": 8.464}, "sites": [["Sc", "1a", 0, 0, 0], ["Ta", "1b", 0, 0, 0.5], ["Al", "2h", 0.5, 0.5, 0.2615]]}}, "notes_on_the_results": {"notes": ["The magnetic order is undecided, since the lowest states are too close to rank with confidence."]}, "run_times": {"relaxation_and_ground_state": ["The learned potential PET-MAD, first guess at the structure, which DFT may not use (4 atoms): 15 s on 4 vCPUs (AMD EPYC).", "r²SCAN single point, 10 runs: from 5 s (4 atoms, 600 k-points, spin-polarised, light settings) to 15 s (8 atoms, 300 k-points, spin-polarised, light settings) on 4 vCPUs (AMD EPYC), summing to 94 s.", "r²SCAN single point, 4 runs (spin-polarised): from 8 s (16 atoms, 196 k-points, light settings) to 16 s (8 atoms, 1,536 k-points) on 16 vCPUs (AMD EPYC), summing to 46 s.", "r²SCAN relaxation (4 atoms, 486 k-points, spin-polarised, 5 steps): 14 s on 4 vCPUs (AMD EPYC).", "r²SCAN relaxation, 3 runs (spin-polarised): from 10 s (8 atoms, 270 k-points, 4 steps) to 17 s (4 atoms, 3,072 k-points, 5 steps) on 16 vCPUs (AMD EPYC), summing to 40 s.", "r²SCAN single point, 2 runs (8 atoms, spin-polarised, light settings): 17 s (400 k-points) and 22 s (294 k-points) on 4 vCPUs (AMD EPYC).", "r²SCAN single point with band energies (8 atoms, 1,536 k-points, bands at 175 k-points, spin-polarised): 15 s on 16 vCPUs (AMD EPYC).", "r²SCAN single point with density of states (8 atoms, 162 k-points, 1,296-point k-mesh for the density of states, spin-polarised): 11 s on 16 vCPUs (AMD EPYC).", "r²SCAN+SOC single point with density of states (8 atoms, 162 k-points, 1,296-point k-mesh for the density of states): 20 s on 16 vCPUs (AMD EPYC).", "Together these used 46 vCPU-minutes."]}}